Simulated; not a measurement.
{"material": "amorphous Al₀.₈Ge₀.₂O₁.₁₆N₀.₂₉ on GaN", "family": "amorphous insulators on GaN and silicon carbide", "design": {"channel": "GaN", "host": "Al", "guest": "Ge", "share": 0.2, "nitrogen": 0.2}, "what": "one periodic stack of amorphous Al₀.₈Ge₀.₂O₁.₁₆N₀.₂₉ and GaN(0001), with two interfaces", "formula": "Al44Ga120Ge11H18N138O70", "method": "Quenched from the melt with the learned potential PET-MAD, and partly relaxed in r²SCAN with the channel's inner planes held. The barriers use this stack's line-up, HSE06 edges for the channel, and dielectric-dependent PBE0 edges for the vibrating glass. The channel is two mirrored halves, whose backs are capped with hydrogen and face each other across a gap.", "check_against_measurements": {"summary": "Barriers for holes were compared with 18 photoemission values from three groups, mostly of simple oxides on GaN. A change of insulator within one group's values was 0.63 eV off, against 1.03 eV for predicting no change, but among the metal oxides alone it was hardly better than predicting no change. Barriers for electrons failed the same check (1.6 eV off, no better than no change), and oxynitrides, the interface's own dipole and the other properties are unchecked.", "properties": {"barrier for holes": {"bar": "missed, with an error in a change of 0.63 eV, where 0.5 was allowed and predicting no change gives 1.03", "least_change_taken_as_resolved": "0.65 eV"}}, "failed": {"barrier for electrons": "an error in a change of 1.63 eV, against a bar of 0.50 and 1.60 for predicting no change"}}, "known_limit": "Against 12 measured cases on GaN and SiC, ten of this method's conduction edges were within about 0.8 eV, as often high as low. MgO's was about 3 eV too low, and that of an oxide of Al and Ti 1.5 eV too high. So a change in the barrier for electrons between insulators was no better than predicting none.", "caveats": ["By our own rule, a cell is partly crystallised if its cations' strongest Bragg peak is over half a perfect crystal's. Glassy ones have 0.15 to 0.4 of it, and some lie between.", "The hybrid's gaps of these glasses can miss those of real films by about 2 eV either way. Silica's is 9.9 eV against a measured 8.9 (Afanas'ev and Stesmans, 2000), and MgO's barriers on GaN are 2.3 eV for holes and 0.1 for electrons, against a measured 1.2 and 2.8 (Supardan and colleagues, 2019)."], "against_photoemission": "This very pair wasn't compared. In the check's Al₂O₃ on GaN, the insulator's conduction edge over the channel's valence edge is 0.13 eV above the median of 3 series of measurements (whose values span 0.8 eV), and the barrier for holes is within 0.1 eV of the median of 2 series of measurements (whose values span 0.8 eV). Nitrogen moves the valence edge, and this design may miss by another amount.", "quench_ps": 13.8, "partly_crystallised": false, "strongest_bragg_peak_of_the_cations": 0.147, "barriers_ev": {"electrons": 2.047, "holes": 0.4}, "r2scan_gap_at_one_k_point_ev": 0.163, "largest_force_left_ev_angstrom": 0.095, "structure_from_learned_potential": {"lattice_angstrom": [[9.567, 5.524, 0.0], [-9.567, 5.524, 0.0], [0.0, 0.0, 48.471]], "sites_fractional": [["Ga", 0.0014, 0.5015, 0.5786], ["Ga", 0.1638, 0.8332, 0.5786], ["Ga", 0.0011, 0.0051, 0.5768], ["Ga", 0.1707, 0.3409, 0.5802], ["Ga", 0.3371, 0.6723, 0.5785], ["Ga", 0.3323, 0.17, 0.5786], ["Ga", 0.4978, 0.5045, 0.5796], ["Ga", 0.6685, 0.8359, 0.5772], ["Ga", 0.5014, 0.0081, 0.5788], ["Ga", 0.6673, 0.3437, 0.5778], ["Ga", 0.8335, 0.6758, 0.5818], ["Ga", 0.8333, 0.1729, 0.5784], ["N", 0.168, 0.6692, 0.5659], ["N", 0.3314, 0.0014, 0.5661], ["N", 0.1681, 0.1731, 0.5655], ["N", 0.3319, 0.5049, 0.5651], ["N", 0.5024, 0.8413, 0.5656], ["N", 0.4975, 0.3347, 0.5653], ["N", 0.667, 0.6699, 0.5649], ["N", 0.8338, 0.0064, 0.5652], ["N", 0.6669, 0.1738, 0.5656], ["N", 0.8375, 0.509, 0.5665], ["N", 0.0007, 0.837, 0.5657], ["N", 0.0019, 0.3364, 0.5656], ["Ga", 0.1671, 0.6668, 0.5253], ["Ga", 0.333, 0.0002, 0.5254], ["Ga", 0.1674, 0.1682, 0.5252], ["Ga", 0.3334, 0.5003, 0.5253], ["Ga", 0.5002, 0.8341, 0.5252], ["Ga", 0.4994, 0.3336, 0.5252], ["Ga", 0.6668, 0.6664, 0.5253], ["Ga", 0.8332, 0.0009, 0.5249], ["Ga", 0.6667, 0.1676, 0.5252], ["Ga", 0.8342, 0.502, 0.5258], ["Ga", 0.9993, 0.8327, 0.5254], ["Ga", 0.0009, 0.3338, 0.5254], ["N", 0.0, 0.5, 0.5121], ["N", 0.1667, 0.8333, 0.5121], ["N", 0.0, 0.0, 0.5121], ["N", 0.1667, 0.3333, 0.5121], ["N", 0.3333, 0.6667, 0.5121], ["N", 0.3333, 0.1667, 0.5121], ["N", 0.5, 0.5, 0.5121], ["N", 0.6667, 0.8333, 0.5121], ["N", 0.5, 0.0, 0.5121], ["N", 0.6667, 0.3333, 0.5121], ["N", 0.8333, 0.6667, 0.5121], ["N", 0.8333, 0.1667, 0.5121], ["Ga", 0.0, 0.5, 0.4717], ["Ga", 0.1667, 0.8333, 0.4717], ["Ga", 0.0, 0.0, 0.4717], ["Ga", 0.1667, 0.3333, 0.4717], ["Ga", 0.3333, 0.6667, 0.4717], ["Ga", 0.3333, 0.1667, 0.4717], ["Ga", 0.5, 0.5, 0.4717], ["Ga", 0.6667, 0.8333, 0.4717], ["Ga", 0.5, 0.0, 0.4717], ["Ga", 0.6667, 0.3333, 0.4717], ["Ga", 0.8333, 0.6667, 0.4717], ["Ga", 0.8333, 0.1667, 0.4717], ["N", 0.1667, 0.6667, 0.4585], ["N", 0.3333, 1.0, 0.4585], ["N", 0.1667, 0.1667, 0.4585], ["N", 0.3333, 0.5, 0.4585], ["N", 0.5, 0.8333, 0.4585], ["N", 0.5, 0.3333, 0.4585], ["N", 0.6667, 0.6667, 0.4585], ["N", 0.8333, 1.0, 0.4585], ["N", 0.6667, 0.1667, 0.4585], ["N", 0.8333, 0.5, 0.4585], ["N", 0.0, 0.8333, 0.4585], ["N", 1.0, 0.3333, 0.4585], ["Ga", 0.1667, 0.6667, 0.4181], ["Ga", 0.3333, 1.0, 0.4181], ["Ga", 0.1667, 0.1667, 0.4181], ["Ga", 0.3333, 0.5, 0.4181], ["Ga", 0.5, 0.8333, 0.4181], ["Ga", 0.5, 0.3333, 0.4181], ["Ga", 0.6667, 0.6667, 0.4181], ["Ga", 0.8333, 1.0, 0.4181], ["Ga", 0.6667, 0.1667, 0.4181], ["Ga", 0.8333, 0.5, 0.4181], ["Ga", 0.0, 0.8333, 0.4181], ["Ga", 1.0, 0.3333, 0.4181], ["N", 0.0, 0.5, 0.4049], ["N", 0.1667, 0.8333, 0.4049], ["N", 0.0, 0.0, 0.4049], ["N", 0.1667, 0.3333, 0.4049], ["N", 0.3333, 0.6667, 0.4049], ["N", 0.3333, 0.1667, 0.4049], ["N", 0.5, 0.5, 0.4049], ["N", 0.6667, 0.8333, 0.4049], ["N", 0.5, 0.0, 0.4049], ["N", 0.6667, 0.3333, 0.4049], ["N", 0.8333, 0.6667, 0.4049], ["N", 0.8333, 0.1667, 0.4049], ["Ga", 0.0, 0.5, 0.3645], ["Ga", 0.1667, 0.8333, 0.3645], ["Ga", 0.0, 0.0, 0.3645], ["Ga", 0.1667, 0.3333, 0.3645], ["Ga", 0.3333, 0.6667, 0.3645], ["Ga", 0.3333, 0.1667, 0.3645], ["Ga", 0.5, 0.5, 0.3645], ["Ga", 0.6667, 0.8333, 0.3645], ["Ga", 0.5, 0.0, 0.3645], ["Ga", 0.6667, 0.3333, 0.3645], ["Ga", 0.8333, 0.6667, 0.3645], ["Ga", 0.8333, 0.1667, 0.3645], ["N", 0.1667, 0.6667, 0.3513], ["N", 0.3333, 1.0, 0.3513], ["N", 0.1667, 0.1667, 0.3513], ["N", 0.3333, 0.5, 0.3513], ["N", 0.5, 0.8333, 0.3513], ["N", 0.5, 0.3333, 0.3513], ["N", 0.6667, 0.6667, 0.3513], ["N", 0.8333, 1.0, 0.3513], ["N", 0.6667, 0.1667, 0.3513], ["N", 0.8333, 0.5, 0.3513], ["N", 0.0, 0.8333, 0.3513], ["N", 1.0, 0.3333, 0.3513], ["H", 0.3333, 1.0, 0.3303], ["H", 0.1667, 0.1667, 0.3303], ["H", 0.3333, 0.5, 0.3303], ["H", 0.5, 0.8333, 0.3303], ["H", 0.6667, 0.6667, 0.3303], ["H", 0.6667, 0.1667, 0.3303], ["H", 0.8333, 0.5, 0.3303], ["H", 0.0, 0.8333, 0.3303], ["H", 1.0, 0.3333, 0.3303], ["Ga", 0.0012, 0.4996, 0.9997], ["Ga", 0.1654, 0.8327, 0.0003], ["Ga", 0.9984, 0.9936, 0.0025], ["Ga", 0.1683, 0.3293, 0.9986], ["Ga", 0.3344, 0.6669, 0.0027], ["Ga", 0.3385, 0.1651, 0.9994], ["Ga", 0.5029, 0.4984, 0.0068], ["Ga", 0.671, 0.836, 0.0002], ["Ga", 0.4995, 0.9982, 0.0017], ["Ga", 0.681, 0.3323, 0.9963], ["Ga", 0.8386, 0.6599, 0.0012], ["Ga", 0.8318, 0.1623, 0.0009], ["N", 0.1677, 0.6664, 0.0137], ["N", 0.3345, 0.9994, 0.0142], ["N", 0.1699, 0.1653, 0.0117], ["N", 0.3337, 0.4964, 0.0135], ["N", 0.5036, 0.8321, 0.0136], ["N", 0.5088, 0.3333, 0.0114], ["N", 0.6705, 0.6673, 0.0121], ["N", 0.8336, 0.9973, 0.0147], ["N", 0.6652, 0.1641, 0.0132], ["N", 0.8356, 0.4943, 0.0144], ["N", 0.9991, 0.8288, 0.0151], ["N", 0.0034, 0.3313, 0.0121], ["Ga", 0.1656, 0.6668, 0.0538], ["Ga", 0.333, 0.9993, 0.0539], ["Ga", 0.1673, 0.1668, 0.0532], ["Ga", 0.3316, 0.4991, 0.0546], ["Ga", 0.501, 0.8339, 0.0541], ["Ga", 0.5019, 0.331, 0.0535], ["Ga", 0.6694, 0.669, 0.0541], ["Ga", 0.8333, 0.0, 0.0543], ["Ga", 0.6666, 0.1671, 0.0534], ["Ga", 0.8334, 0.4985, 0.0538], ["Ga", 0.0004, 0.8326, 0.0544], ["Ga", 0.0003, 0.3334, 0.0531], ["N", 0.0, 0.5, 0.0668], ["N", 0.1667, 0.8333, 0.0668], ["N", 0.0, 0.0, 0.0668], ["N", 0.1667, 0.3333, 0.0668], ["N", 0.3333, 0.6667, 0.0668], ["N", 0.3333, 0.1667, 0.0668], ["N", 0.5, 0.5, 0.0668], ["N", 0.6667, 0.8333, 0.0668], ["N", 0.5, 0.0, 0.0668], ["N", 0.6667, 0.3333, 0.0668], ["N", 0.8333, 0.6667, 0.0668], ["N", 0.8333, 0.1667, 0.0668], ["Ga", 0.0, 0.5, 0.1072], ["Ga", 0.1667, 0.8333, 0.1072], ["Ga", 0.0, 0.0, 0.1072], ["Ga", 0.1667, 0.3333, 0.1072], ["Ga", 0.3333, 0.6667, 0.1072], ["Ga", 0.3333, 0.1667, 0.1072], ["Ga", 0.5, 0.5, 0.1072], ["Ga", 0.6667, 0.8333, 0.1072], ["Ga", 0.5, 0.0, 0.1072], ["Ga", 0.6667, 0.3333, 0.1072], ["Ga", 0.8333, 0.6667, 0.1072], ["Ga", 0.8333, 0.1667, 0.1072], ["N", 0.1667, 0.6667, 0.1204], ["N", 0.3333, 1.0, 0.1204], ["N", 0.1667, 0.1667, 0.1204], ["N", 0.3333, 0.5, 0.1204], ["N", 0.5, 0.8333, 0.1204], ["N", 0.5, 0.3333, 0.1204], ["N", 0.6667, 0.6667, 0.1204], ["N", 0.8333, 1.0, 0.1204], ["N", 0.6667, 0.1667, 0.1204], ["N", 0.8333, 0.5, 0.1204], ["N", 0.0, 0.8333, 0.1204], ["N", 1.0, 0.3333, 0.1204], ["Ga", 0.1667, 0.6667, 0.1607], ["Ga", 0.3333, 1.0, 0.1607], ["Ga", 0.1667, 0.1667, 0.1607], ["Ga", 0.3333, 0.5, 0.1607], ["Ga", 0.5, 0.8333, 0.1607], ["Ga", 0.5, 0.3333, 0.1607], ["Ga", 0.6667, 0.6667, 0.1607], ["Ga", 0.8333, 1.0, 0.1607], ["Ga", 0.6667, 0.1667, 0.1607], ["Ga", 0.8333, 0.5, 0.1607], ["Ga", 0.0, 0.8333, 0.1607], ["Ga", 1.0, 0.3333, 0.1607], ["N", 0.0, 0.5, 0.1739], ["N", 0.1667, 0.8333, 0.1739], ["N", 0.0, 0.0, 0.1739], ["N", 0.1667, 0.3333, 0.1739], ["N", 0.3333, 0.6667, 0.1739], ["N", 0.3333, 0.1667, 0.1739], ["N", 0.5, 0.5, 0.1739], ["N", 0.6667, 0.8333, 0.1739], ["N", 0.5, 0.0, 0.1739], ["N", 0.6667, 0.3333, 0.1739], ["N", 0.8333, 0.6667, 0.1739], ["N", 0.8333, 0.1667, 0.1739], ["Ga", 0.0, 0.5, 0.2143], ["Ga", 0.1667, 0.8333, 0.2143], ["Ga", 0.0, 0.0, 0.2143], ["Ga", 0.1667, 0.3333, 0.2143], ["Ga", 0.3333, 0.6667, 0.2143], ["Ga", 0.3333, 0.1667, 0.2143], ["Ga", 0.5, 0.5, 0.2143], ["Ga", 0.6667, 0.8333, 0.2143], ["Ga", 0.5, 0.0, 0.2143], ["Ga", 0.6667, 0.3333, 0.2143], ["Ga", 0.8333, 0.6667, 0.2143], ["Ga", 0.8333, 0.1667, 0.2143], ["N", 0.1667, 0.6667, 0.2275], ["N", 0.3333, 1.0, 0.2275], ["N", 0.1667, 0.1667, 0.2275], ["N", 0.3333, 0.5, 0.2275], ["N", 0.5, 0.8333, 0.2275], ["N", 0.5, 0.3333, 0.2275], ["N", 0.6667, 0.6667, 0.2275], ["N", 0.8333, 1.0, 0.2275], ["N", 0.6667, 0.1667, 0.2275], ["N", 0.8333, 0.5, 0.2275], ["N", 0.0, 0.8333, 0.2275], ["N", 1.0, 0.3333, 0.2275], ["H", 0.3333, 1.0, 0.2486], ["H", 0.1667, 0.1667, 0.2486], ["H", 0.3333, 0.5, 0.2486], ["H", 0.5, 0.8333, 0.2486], ["H", 0.6667, 0.6667, 0.2486], ["H", 0.6667, 0.1667, 0.2486], ["H", 0.8333, 0.5, 0.2486], ["H", 0.0, 0.8333, 0.2486], ["H", 1.0, 0.3333, 0.2486], ["Al", 0.9853, 0.7997, 0.9476], ["O", 0.8434, 0.9537, 0.6624], ["N", 0.9593, 0.9985, 0.8614], ["O", 0.0367, 0.5297, 0.8694], ["O", 0.3756, 0.6878, 0.6168], ["Al", 0.3136, 0.1371, 0.8935], ["N", 0.3331, 0.2728, 0.7564], ["O", 0.2488, 0.0553, 0.7113], ["N", 0.1087, 0.0277, 0.7654], ["O", 0.9367, 0.1826, 0.766], ["Ge", 0.4003, 0.049, 0.8368], ["Al", 0.8372, 0.7651, 0.7045], ["Al", 0.5584, 0.1763, 0.7475], ["O", 0.9333, 0.7209, 0.7719], ["O", 0.2171, 0.7434, 0.7724], ["N", 0.169, 0.3371, 0.6202], ["O", 0.0278, 0.5017, 0.6176], ["O", 0.1978, 0.3665, 0.9597], ["Al", 0.9415, 0.1324, 0.8388], ["O", 0.6536, 0.8414, 0.9602], ["Al", 0.8228, 0.6809, 0.9022], ["N", 0.4854, 0.0375, 0.8674], ["O", 0.8696, 0.8257, 0.924], ["O", 0.752, 0.3411, 0.9616], ["O", 0.6807, 0.863, 0.6161], ["O", 0.6653, 0.3523, 0.6168], ["O", 0.5576, 0.1782, 0.8191], ["Al", 0.7884, 0.1978, 0.9338], ["O", 0.9945, 0.012, 0.6154], ["O", 0.5409, 0.9062, 0.7802], ["Al", 0.912, 0.0261, 0.7542], ["Ge", 0.1873, 0.1428, 0.734], ["O", 0.0278, 0.8814, 0.8226], ["O", 0.528, 0.864, 0.6647], ["Al", 0.9949, 0.1144, 0.8913], ["N", 0.4463, 0.7902, 0.9124], ["Ge", 0.8925, 0.8203, 0.8494], ["N", 0.8736, 0.0908, 0.918], ["O", 0.8079, 0.1164, 0.9648], ["Ge", 0.8313, 0.9618, 0.9434], ["O", 0.7272, 0.2, 0.7459], ["Al", 0.7625, 0.7184, 0.7582], ["O", 0.4933, 0.2801, 0.8917], ["O", 0.3012, 0.9949, 0.666], ["O", 0.8665, 0.641, 0.9647], ["Al", 0.6675, 0.8999, 0.8016], ["Al", 0.3981, 0.9012, 0.8927], ["Ge", 0.2442, 0.654, 0.8449], ["Al", 0.9625, 0.1255, 0.6817], ["N", 0.6394, 0.4916, 0.6678], ["O", 0.2414, 0.7704, 0.8754], ["O", 0.1733, 0.8209, 0.618], ["Al", 0.5706, 0.4617, 0.8995], ["O", 0.9534, 0.9456, 0.9659], ["Al", 0.8681, 0.29, 0.7703], ["O", 0.7274, 0.5086, 0.9172], ["O", 0.2979, 0.1166, 0.8152], ["Al", 0.1383, 0.066, 0.8358], ["N", 0.7161, 0.6605, 0.848], ["O", 0.1803, 0.6883, 0.665], ["Al", 0.6862, 0.9003, 0.6815], ["N", 0.4025, 0.0523, 0.7668], ["Al", 0.3822, 0.6123, 0.901], ["N", 0.0004, 0.816, 0.6857], ["Al", 0.8117, 0.4825, 0.7356], ["Ge", 0.3233, 0.9959, 0.9503], ["O", 0.7545, 0.2813, 0.8638], ["Al", 0.0033, 0.3344, 0.633], ["Ge", 0.7501, 0.4237, 0.6738], ["O", 0.3215, 0.9997, 0.9135], ["O", 0.458, 0.461, 0.7151], ["O", 0.3324, 0.8876, 0.819], ["O", 0.5327, 0.1187, 0.7118], ["Al", 0.059, 0.6521, 0.6371], ["O", 0.6277, 0.133, 0.9173], ["Al", 0.5283, 0.558, 0.6854], ["Al", 0.6674, 0.1984, 0.6295], ["O", 0.7651, 0.0691, 0.8269], ["O", 0.3695, 0.1643, 0.9618], ["N", 0.4903, 0.4952, 0.6173], ["Al", 0.5225, 0.8545, 0.6282], ["Ge", 0.7213, 0.2069, 0.8284], ["O", 0.7734, 0.0663, 0.6985], ["Al", 0.8396, 0.8647, 0.6309], ["O", 0.1902, 0.1953, 0.9055], ["N", 0.6628, 0.6373, 0.8791], ["Al", 0.9782, 0.8808, 0.7876], ["N", 0.8221, 0.6892, 0.6206], ["Al", 0.3219, 0.9878, 0.6302], ["O", 0.5659, 0.7965, 0.8284], ["Al", 0.4858, 0.8209, 0.948], ["Ge", 0.5025, 0.4322, 0.7471], ["Al", 0.3689, 0.9892, 0.7004], ["O", 0.2512, 0.0615, 0.8618], ["O", 0.8302, 0.2146, 0.6164], ["O", 0.7744, 0.6174, 0.7274], ["O", 0.3851, 0.6066, 0.8648], ["Al", 0.1517, 0.1618, 0.6299], ["O", 0.8895, 0.3672, 0.9162], ["Ge", 0.2934, 0.1211, 0.7787], ["Al", 0.3538, 0.5166, 0.6334], ["O", 0.9533, 0.7431, 0.8747], ["Al", 0.1836, 0.5222, 0.9497], ["O", 0.9276, 0.5498, 0.6645], ["O", 0.0327, 0.5145, 0.9617], ["O", 0.212, 0.4897, 0.9153], ["O", 0.2855, 0.1216, 0.6171], ["Al", 0.9268, 0.3611, 0.8806], ["N", 0.1603, 0.8623, 0.9624], ["O", 0.4586, 0.9573, 0.9631], ["O", 0.9192, 0.4688, 0.7622], ["N", 0.5037, 0.0169, 0.6195], ["O", 0.6203, 0.3614, 0.7486], ["O", 0.9816, 0.2748, 0.6662], ["Al", 0.8649, 0.4944, 0.9404], ["O", 0.5913, 0.5826, 0.7674], ["O", 0.3422, 0.6633, 0.964], ["N", 0.3847, 0.5755, 0.6693], ["Al", 0.6015, 0.1917, 0.8866], ["O", 0.669, 0.7387, 0.6919], ["O", 0.9826, 0.2435, 0.8697], ["O", 0.8408, 0.8699, 0.7331], ["O", 0.0385, 0.1278, 0.7174], ["Al", 0.0644, 0.6805, 0.886], ["Al", 0.1439, 0.9878, 0.6801], ["O", 0.7901, 0.3771, 0.7065], ["O", 0.6949, 0.2423, 0.6648], ["O", 0.9899, 0.6681, 0.9196], ["Al", 0.7171, 0.1877, 0.7054], ["Al", 0.3482, 0.7171, 0.6784], ["O", 0.0919, 0.1793, 0.8211], ["Al", 0.2533, 0.3537, 0.9249], ["O", 0.845, 0.3175, 0.8059], ["O", 0.3391, 0.8223, 0.7052], ["Al", 0.5614, 0.6828, 0.8515], ["Ge", 0.3755, 0.8893, 0.7824], ["O", 0.0197, 0.6273, 0.7239], ["O", 0.1194, 0.1192, 0.6652], ["Al", 0.0528, 0.6832, 0.6903], ["Al", 0.0482, 0.6558, 0.7596], ["O", 0.4299, 0.4778, 0.9141], ["Al", 0.6534, 0.5175, 0.6303], ["N", 0.8105, 0.882, 0.7844]]}, "structure_after_r2scan": {"lattice_angstrom": [[9.567, 5.524, 0.0], [-9.567, 5.524, 0.0], [0.0, 0.0, 48.471]], "sites_fractional": [["Ga", 0.9994, 0.4997, 0.5787], ["Ga", 0.161, 0.8304, 0.5788], ["Ga", 0.9985, 0.0028, 0.5769], ["Ga", 0.168, 0.3382, 0.5801], ["Ga", 0.3347, 0.67, 0.5785], ["Ga", 0.3298, 0.1676, 0.5789], ["Ga", 0.4946, 0.5022, 0.5796], ["Ga", 0.6655, 0.8339, 0.5773], ["Ga", 0.4985, 0.0058, 0.5789], ["Ga", 0.6652, 0.3417, 0.578], ["Ga", 0.8301, 0.6741, 0.5819], ["Ga", 0.8307, 0.1708, 0.5783], ["N", 0.1659, 0.6673, 0.5659], ["N", 0.3286, 0.9991, 0.566], ["N", 0.166, 0.1707, 0.5655], ["N", 0.3292, 0.5029, 0.565], ["N", 0.4999, 0.8393, 0.5655], ["N", 0.4952, 0.3325, 0.5653], ["N", 0.6639, 0.6682, 0.5648], ["N", 0.8314, 0.0045, 0.5652], ["N", 0.6646, 0.1719, 0.5655], ["N", 0.8355, 0.5074, 0.5666], ["N", 0.9987, 0.8352, 0.5657], ["N", 0.9993, 0.3345, 0.5656], ["Ga", 0.1668, 0.6666, 0.5255], ["Ga", 0.3326, 0.9999, 0.5256], ["Ga", 0.1672, 0.168, 0.5254], ["Ga", 0.333, 0.5001, 0.5254], ["Ga", 0.5, 0.834, 0.5253], ["Ga", 0.4991, 0.3333, 0.5254], ["Ga", 0.6665, 0.6663, 0.5254], ["Ga", 0.8329, 0.0007, 0.525], ["Ga", 0.6663, 0.1674, 0.5253], ["Ga", 0.8339, 0.5019, 0.526], ["Ga", 0.9991, 0.8325, 0.5256], ["Ga", 0.0006, 0.3336, 0.5255], ["N", 0.0, 0.5, 0.5121], ["N", 0.1667, 0.8333, 0.5121], ["N", 0.0, 0.0, 0.5121], ["N", 0.1667, 0.3333, 0.5121], ["N", 0.3333, 0.6667, 0.5121], ["N", 0.3333, 0.1667, 0.5121], ["N", 0.5, 0.5, 0.5121], ["N", 0.6667, 0.8333, 0.5121], ["N", 0.5, 0.0, 0.5121], ["N", 0.6667, 0.3333, 0.5121], ["N", 0.8333, 0.6667, 0.5121], ["N", 0.8333, 0.1667, 0.5121], ["Ga", 0.0, 0.5, 0.4717], ["Ga", 0.1667, 0.8333, 0.4717], ["Ga", 0.0, 0.0, 0.4717], ["Ga", 0.1667, 0.3333, 0.4717], ["Ga", 0.3333, 0.6667, 0.4717], ["Ga", 0.3333, 0.1667, 0.4717], ["Ga", 0.5, 0.5, 0.4717], ["Ga", 0.6667, 0.8333, 0.4717], ["Ga", 0.5, 0.0, 0.4717], ["Ga", 0.6667, 0.3333, 0.4717], ["Ga", 0.8333, 0.6667, 0.4717], ["Ga", 0.8333, 0.1667, 0.4717], ["N", 0.1667, 0.6667, 0.4585], ["N", 0.3333, 1.0, 0.4585], ["N", 0.1667, 0.1667, 0.4585], ["N", 0.3333, 0.5, 0.4585], ["N", 0.5, 0.8333, 0.4585], ["N", 0.5, 0.3333, 0.4585], ["N", 0.6667, 0.6667, 0.4585], ["N", 0.8333, 1.0, 0.4585], ["N", 0.6667, 0.1667, 0.4585], ["N", 0.8333, 0.5, 0.4585], ["N", 0.0, 0.8333, 0.4585], ["N", 1.0, 0.3333, 0.4585], ["Ga", 0.1667, 0.6667, 0.4181], ["Ga", 0.3333, 1.0, 0.4181], ["Ga", 0.1667, 0.1667, 0.4181], ["Ga", 0.3333, 0.5, 0.4181], ["Ga", 0.5, 0.8333, 0.4181], ["Ga", 0.5, 0.3333, 0.4181], ["Ga", 0.6667, 0.6667, 0.4181], ["Ga", 0.8333, 1.0, 0.4181], ["Ga", 0.6667, 0.1667, 0.4181], ["Ga", 0.8333, 0.5, 0.4181], ["Ga", 0.0, 0.8333, 0.4181], ["Ga", 1.0, 0.3333, 0.4181], ["N", 0.0, 0.5, 0.4049], ["N", 0.1667, 0.8333, 0.4049], ["N", 0.0, 0.0, 0.4049], ["N", 0.1667, 0.3333, 0.4049], ["N", 0.3333, 0.6667, 0.4049], ["N", 0.3333, 0.1667, 0.4049], ["N", 0.5, 0.5, 0.4049], ["N", 0.6667, 0.8333, 0.4049], ["N", 0.5, 0.0, 0.4049], ["N", 0.6667, 0.3333, 0.4049], ["N", 0.8333, 0.6667, 0.4049], ["N", 0.8333, 0.1667, 0.4049], ["Ga", 0.0, 0.5, 0.3645], ["Ga", 0.1667, 0.8333, 0.3645], ["Ga", 0.0, 0.0, 0.3645], ["Ga", 0.1667, 0.3333, 0.3645], ["Ga", 0.3333, 0.6667, 0.3645], ["Ga", 0.3333, 0.1667, 0.3645], ["Ga", 0.5, 0.5, 0.3645], ["Ga", 0.6667, 0.8333, 0.3645], ["Ga", 0.5, 0.0, 0.3645], ["Ga", 0.6667, 0.3333, 0.3645], ["Ga", 0.8333, 0.6667, 0.3645], ["Ga", 0.8333, 0.1667, 0.3645], ["N", 0.1667, 0.6667, 0.3513], ["N", 0.3333, 1.0, 0.3513], ["N", 0.1667, 0.1667, 0.3513], ["N", 0.3333, 0.5, 0.3513], ["N", 0.5, 0.8333, 0.3513], ["N", 0.5, 0.3333, 0.3513], ["N", 0.6667, 0.6667, 0.3513], ["N", 0.8333, 1.0, 0.3513], ["N", 0.6667, 0.1667, 0.3513], ["N", 0.8333, 0.5, 0.3513], ["N", 0.0, 0.8333, 0.3513], ["N", 1.0, 0.3333, 0.3513], ["H", 0.3333, 1.0, 0.3303], ["H", 0.1667, 0.1667, 0.3303], ["H", 0.3333, 0.5, 0.3303], ["H", 0.5, 0.8333, 0.3303], ["H", 0.6667, 0.6667, 0.3303], ["H", 0.6667, 0.1667, 0.3303], ["H", 0.8333, 0.5, 0.3303], ["H", 0.0, 0.8333, 0.3303], ["H", 1.0, 0.3333, 0.3303], ["Ga", 0.999, 0.4978, 0.9992], ["Ga", 0.164, 0.8314, 0.9998], ["Ga", 0.9957, 0.9913, 0.0015], ["Ga", 0.1669, 0.3276, 0.9984], ["Ga", 0.333, 0.6655, 0.0022], ["Ga", 0.3371, 0.1631, 0.9991], ["Ga", 0.5016, 0.4979, 0.0062], ["Ga", 0.6706, 0.8357, 0.9994], ["Ga", 0.499, 0.9971, 0.0012], ["Ga", 0.6784, 0.332, 0.9966], ["Ga", 0.8382, 0.6587, 0.0006], ["Ga", 0.8303, 0.1626, 1.0], ["N", 0.1666, 0.6651, 0.0135], ["N", 0.3338, 0.9978, 0.014], ["N", 0.1681, 0.163, 0.0115], ["N", 0.3325, 0.4953, 0.0135], ["N", 0.5028, 0.8308, 0.0133], ["N", 0.5061, 0.3322, 0.0116], ["N", 0.6701, 0.6667, 0.0119], ["N", 0.8326, 0.9968, 0.0144], ["N", 0.6636, 0.163, 0.0133], ["N", 0.8353, 0.4941, 0.0146], ["N", 0.9984, 0.8279, 0.0149], ["N", 0.0024, 0.3303, 0.0121], ["Ga", 0.1653, 0.6666, 0.0535], ["Ga", 0.333, 0.9991, 0.0537], ["Ga", 0.1668, 0.1663, 0.0529], ["Ga", 0.3314, 0.499, 0.0543], ["Ga", 0.501, 0.8339, 0.0537], ["Ga", 0.5016, 0.331, 0.0533], ["Ga", 0.6695, 0.669, 0.0537], ["Ga", 0.8332, 0.0001, 0.0539], ["Ga", 0.6664, 0.1668, 0.0532], ["Ga", 0.8337, 0.4987, 0.0537], ["Ga", 0.0002, 0.8326, 0.0541], ["Ga", 0.0, 0.3332, 0.0528], ["N", 0.0, 0.5, 0.0668], ["N", 0.1667, 0.8333, 0.0668], ["N", 0.0, 0.0, 0.0668], ["N", 0.1667, 0.3333, 0.0668], ["N", 0.3333, 0.6667, 0.0668], ["N", 0.3333, 0.1667, 0.0668], ["N", 0.5, 0.5, 0.0668], ["N", 0.6667, 0.8333, 0.0668], ["N", 0.5, 0.0, 0.0668], ["N", 0.6667, 0.3333, 0.0668], ["N", 0.8333, 0.6667, 0.0668], ["N", 0.8333, 0.1667, 0.0668], ["Ga", 0.0, 0.5, 0.1072], ["Ga", 0.1667, 0.8333, 0.1072], ["Ga", 0.0, 0.0, 0.1072], ["Ga", 0.1667, 0.3333, 0.1072], ["Ga", 0.3333, 0.6667, 0.1072], ["Ga", 0.3333, 0.1667, 0.1072], ["Ga", 0.5, 0.5, 0.1072], ["Ga", 0.6667, 0.8333, 0.1072], ["Ga", 0.5, 0.0, 0.1072], ["Ga", 0.6667, 0.3333, 0.1072], ["Ga", 0.8333, 0.6667, 0.1072], ["Ga", 0.8333, 0.1667, 0.1072], ["N", 0.1667, 0.6667, 0.1204], ["N", 0.3333, 1.0, 0.1204], ["N", 0.1667, 0.1667, 0.1204], ["N", 0.3333, 0.5, 0.1204], ["N", 0.5, 0.8333, 0.1204], ["N", 0.5, 0.3333, 0.1204], ["N", 0.6667, 0.6667, 0.1204], ["N", 0.8333, 1.0, 0.1204], ["N", 0.6667, 0.1667, 0.1204], ["N", 0.8333, 0.5, 0.1204], ["N", 0.0, 0.8333, 0.1204], ["N", 1.0, 0.3333, 0.1204], ["Ga", 0.1667, 0.6667, 0.1607], ["Ga", 0.3333, 1.0, 0.1607], ["Ga", 0.1667, 0.1667, 0.1607], ["Ga", 0.3333, 0.5, 0.1607], ["Ga", 0.5, 0.8333, 0.1607], ["Ga", 0.5, 0.3333, 0.1607], ["Ga", 0.6667, 0.6667, 0.1607], ["Ga", 0.8333, 1.0, 0.1607], ["Ga", 0.6667, 0.1667, 0.1607], ["Ga", 0.8333, 0.5, 0.1607], ["Ga", 0.0, 0.8333, 0.1607], ["Ga", 1.0, 0.3333, 0.1607], ["N", 0.0, 0.5, 0.1739], ["N", 0.1667, 0.8333, 0.1739], ["N", 0.0, 0.0, 0.1739], ["N", 0.1667, 0.3333, 0.1739], ["N", 0.3333, 0.6667, 0.1739], ["N", 0.3333, 0.1667, 0.1739], ["N", 0.5, 0.5, 0.1739], ["N", 0.6667, 0.8333, 0.1739], ["N", 0.5, 0.0, 0.1739], ["N", 0.6667, 0.3333, 0.1739], ["N", 0.8333, 0.6667, 0.1739], ["N", 0.8333, 0.1667, 0.1739], ["Ga", 0.0, 0.5, 0.2143], ["Ga", 0.1667, 0.8333, 0.2143], ["Ga", 0.0, 0.0, 0.2143], ["Ga", 0.1667, 0.3333, 0.2143], ["Ga", 0.3333, 0.6667, 0.2143], ["Ga", 0.3333, 0.1667, 0.2143], ["Ga", 0.5, 0.5, 0.2143], ["Ga", 0.6667, 0.8333, 0.2143], ["Ga", 0.5, 0.0, 0.2143], ["Ga", 0.6667, 0.3333, 0.2143], ["Ga", 0.8333, 0.6667, 0.2143], ["Ga", 0.8333, 0.1667, 0.2143], ["N", 0.1667, 0.6667, 0.2275], ["N", 0.3333, 1.0, 0.2275], ["N", 0.1667, 0.1667, 0.2275], ["N", 0.3333, 0.5, 0.2275], ["N", 0.5, 0.8333, 0.2275], ["N", 0.5, 0.3333, 0.2275], ["N", 0.6667, 0.6667, 0.2275], ["N", 0.8333, 1.0, 0.2275], ["N", 0.6667, 0.1667, 0.2275], ["N", 0.8333, 0.5, 0.2275], ["N", 0.0, 0.8333, 0.2275], ["N", 1.0, 0.3333, 0.2275], ["H", 0.3333, 1.0, 0.2486], ["H", 0.1667, 0.1667, 0.2486], ["H", 0.3333, 0.5, 0.2486], ["H", 0.5, 0.8333, 0.2486], ["H", 0.6667, 0.6667, 0.2486], ["H", 0.6667, 0.1667, 0.2486], ["H", 0.8333, 0.5, 0.2486], ["H", 0.0, 0.8333, 0.2486], ["H", 1.0, 0.3333, 0.2486], ["Al", 0.9855, 0.7875, 0.9462], ["O", 0.8353, 0.9503, 0.6624], ["N", 0.9573, 0.9945, 0.8607], ["O", 0.0086, 0.515, 0.8687], ["O", 0.3708, 0.6849, 0.6167], ["Al", 0.3083, 0.1315, 0.8933], ["N", 0.3219, 0.2636, 0.7562], ["O", 0.2384, 0.0474, 0.7116], ["N", 0.0965, 0.0181, 0.7655], ["O", 0.9256, 0.1724, 0.7662], ["Ge", 0.3915, 0.0449, 0.8371], ["Al", 0.8277, 0.7587, 0.7053], ["Al", 0.5485, 0.1706, 0.7472], ["O", 0.9217, 0.7095, 0.7722], ["O", 0.2079, 0.7346, 0.7728], ["N", 0.1648, 0.3328, 0.62], ["O", 0.025, 0.4982, 0.6176], ["O", 0.1965, 0.3622, 0.9598], ["Al", 0.9332, 0.1257, 0.8383], ["O", 0.6505, 0.8342, 0.9596], ["Al", 0.8245, 0.6693, 0.901], ["N", 0.4771, 0.0278, 0.8672], ["O", 0.8664, 0.8137, 0.9233], ["O", 0.7439, 0.3415, 0.9623], ["O", 0.6748, 0.8607, 0.616], ["O", 0.6615, 0.3492, 0.6167], ["O", 0.5481, 0.1701, 0.8191], ["Al", 0.7835, 0.1812, 0.9325], ["O", 0.989, 0.009, 0.6152], ["O", 0.5296, 0.8913, 0.7805], ["Al", 0.8998, 0.0143, 0.756], ["Ge", 0.1747, 0.134, 0.734], ["O", 0.0257, 0.877, 0.8222], ["O", 0.5216, 0.8598, 0.6648], ["Al", 0.9894, 0.1077, 0.8907], ["N", 0.4409, 0.7819, 0.9119], ["Ge", 0.893, 0.8166, 0.8491], ["N", 0.8629, 0.0728, 0.9171], ["O", 0.8053, 0.1157, 0.9645], ["Ge", 0.8275, 0.9423, 0.9415], ["O", 0.7163, 0.1924, 0.7459], ["Al", 0.7507, 0.7084, 0.7589], ["O", 0.488, 0.2715, 0.8916], ["O", 0.2918, 0.9872, 0.6663], ["O", 0.8667, 0.6357, 0.9645], ["Al", 0.6537, 0.8868, 0.803], ["Al", 0.3893, 0.8898, 0.8922], ["Ge", 0.3004, 0.6887, 0.838], ["Al", 0.9552, 0.1207, 0.6817], ["N", 0.6307, 0.4855, 0.6678], ["O", 0.2415, 0.762, 0.8738], ["O", 0.1685, 0.815, 0.6182], ["Al", 0.5681, 0.4544, 0.899], ["O", 0.9489, 0.9357, 0.9654], ["Al", 0.8569, 0.2796, 0.7705], ["O", 0.7239, 0.4995, 0.9171], ["O", 0.2893, 0.1076, 0.8146], ["Al", 0.1319, 0.0626, 0.8354], ["N", 0.7174, 0.6627, 0.8461], ["O", 0.1739, 0.6837, 0.6662], ["Al", 0.6792, 0.8961, 0.6818], ["N", 0.3928, 0.0436, 0.7663], ["Al", 0.3767, 0.6035, 0.9005], ["N", 0.9891, 0.8086, 0.6859], ["Al", 0.8006, 0.4747, 0.7362], ["Ge", 0.3221, 0.9918, 0.9498], ["O", 0.7423, 0.2665, 0.864], ["Al", 0.9987, 0.33, 0.633], ["Ge", 0.7428, 0.4194, 0.6741], ["O", 0.3153, 0.9938, 0.9132], ["O", 0.4502, 0.453, 0.7151], ["O", 0.3297, 0.8819, 0.8189], ["O", 0.5238, 0.1164, 0.7114], ["Al", 0.0581, 0.6463, 0.6378], ["O", 0.6205, 0.1213, 0.9175], ["Al", 0.5203, 0.5529, 0.6857], ["Al", 0.6629, 0.1954, 0.6297], ["O", 0.7518, 0.053, 0.8271], ["O", 0.367, 0.1599, 0.9616], ["N", 0.4853, 0.4926, 0.6172], ["Al", 0.5165, 0.8505, 0.6286], ["Ge", 0.7095, 0.1943, 0.8289], ["O", 0.7654, 0.0628, 0.6983], ["Al", 0.8336, 0.8622, 0.6311], ["O", 0.1847, 0.1886, 0.9056], ["N", 0.6648, 0.627, 0.8782], ["Al", 0.9686, 0.8693, 0.7879], ["N", 0.8141, 0.6878, 0.6203], ["Al", 0.3161, 0.9834, 0.6307], ["O", 0.5362, 0.7797, 0.8297], ["Al", 0.4826, 0.8155, 0.9472], ["Ge", 0.491, 0.4246, 0.7474], ["Al", 0.3602, 0.9837, 0.7008], ["O", 0.2479, 0.0602, 0.8612], ["O", 0.8256, 0.2119, 0.6162], ["O", 0.7629, 0.6093, 0.7279], ["O", 0.3898, 0.5921, 0.8652], ["Al", 0.1465, 0.1573, 0.6302], ["O", 0.882, 0.3531, 0.9168], ["Ge", 0.2823, 0.1118, 0.7782], ["Al", 0.3492, 0.5134, 0.6338], ["O", 0.9569, 0.7433, 0.8741], ["Al", 0.1807, 0.5166, 0.9492], ["O", 0.9206, 0.5443, 0.6643], ["O", 0.0298, 0.5087, 0.9614], ["O", 0.2077, 0.4809, 0.9151], ["O", 0.2798, 0.1165, 0.617], ["Al", 0.9152, 0.3512, 0.8805], ["N", 0.1593, 0.8576, 0.9619], ["O", 0.4558, 0.9517, 0.9629], ["O", 0.9087, 0.4583, 0.7625], ["N", 0.4986, 0.0137, 0.6194], ["O", 0.6098, 0.3547, 0.7492], ["O", 0.977, 0.2705, 0.666], ["Al", 0.8583, 0.4834, 0.9398], ["O", 0.5782, 0.575, 0.7678], ["O", 0.3393, 0.6583, 0.9637], ["N", 0.3783, 0.5718, 0.6694], ["Al", 0.5926, 0.1801, 0.8869], ["O", 0.6611, 0.7343, 0.6923], ["O", 0.9713, 0.2334, 0.8696], ["O", 0.8302, 0.8618, 0.7343], ["O", 0.0293, 0.1205, 0.7167], ["Al", 0.0641, 0.6715, 0.8834], ["Al", 0.1334, 0.9802, 0.6806], ["O", 0.781, 0.372, 0.7068], ["O", 0.6888, 0.2384, 0.6649], ["O", 0.9867, 0.6602, 0.9185], ["Al", 0.7081, 0.1827, 0.7055], ["Al", 0.343, 0.7127, 0.6794], ["O", 0.0837, 0.174, 0.8205], ["Al", 0.2514, 0.3475, 0.9249], ["O", 0.8342, 0.3026, 0.8063], ["O", 0.338, 0.82, 0.706], ["Al", 0.562, 0.6759, 0.8527], ["Ge", 0.3674, 0.882, 0.7814], ["O", 0.0101, 0.6199, 0.7243], ["O", 0.1116, 0.112, 0.6651], ["Al", 0.0411, 0.6759, 0.6908], ["Al", 0.0375, 0.6452, 0.76], ["O", 0.428, 0.4704, 0.9145], ["Al", 0.6485, 0.5167, 0.6305], ["N", 0.7985, 0.8692, 0.786]]}, "definitions": "The barrier for holes is the channel's valence edge less the insulator's, and that for electrons is the insulator's conduction edge less the channel's. By our own rule, the glass's valence edge passes over one filled level for every 20 anions, which in oxides usually puts it 0.2 to 0.7 eV under the highest, and with nitrogen can put it further. Its conduction edge passes over up to as many empty levels that are spread over fewer than ten atoms.", "run_times": ["r²SCAN and HSE06 on the channel's crystal (4 atoms): 11 s on 16 vCPUs (Intel Xeon).", "melt, quench and vibrations of the glass with PET-MAD, 6 runs (125 atoms): 2,098 to 2,444 s each on 4 vCPUs (AMD EPYC).", "r²SCAN relaxation of the glass in the DFT code, 6 runs (125 atoms): 81 to 798 s each on 16 vCPUs (AMD EPYC, Intel Xeon).", "levels of the glass in the DFT code, once with HSE06 and twice with dielectric-dependent PBE0, 6 runs (125 atoms): 201 to 594 s each on 16 vCPUs (AMD EPYC, Intel Xeon).", "melt and quench of the insulator on the channel with PET-MAD, 10 runs (311 atoms): 897 to 3,128 s each on 16 vCPUs (AMD EPYC, Intel Xeon).", "r²SCAN relaxation of the stack in the DFT code, 10 runs (401 atoms): 257 to 1,066 s each on 16 vCPUs (AMD EPYC, Intel Xeon)."]}